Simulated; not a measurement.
{"formula": "CuCl", "space_group": "F-43m", "property": "the electronic and static permittivities, Born charges and optical vibrations at Γ", "method": {"name": "the dielectric response, starting from the crystal as relaxed in HSE06", "program": "our DFT code", "run_in": "HSE06", "as_run": ["Our DFT code calculated the response to a field and the vibrations at Γ by perturbation theory in HSE06, for the relaxed crystal."], "by_quantity": ["birefringence: HSE06, of the electrons alone, at long wavelengths; in size", "refractive index: HSE06, of the electrons alone, at long wavelengths"], "in_general": "Perturbation theory gives the electronic permittivity and, except in most magnets, the Born charges. Where it can't take the ground state's functional, another stands in. Harmonic vibrations give the ions' part. Against measurements, r²SCAN's electronic permittivity was typically 5% off (HSE06's 2%), at worst 31% high or 66% low, and the top frequency 3%. Across 120 crystals, r²SCAN's static permittivity was typically 4% off below 20, and 21% above. Our DFT code gives the electrons' response and force constants. A repeat uses VASP. Our own scripts take slopes where runs give only forces or Berry phases, impose symmetry and sum rules, find the modes, and apply Gonze and Lee's formulas."}, "notes": ["Our DFT code calculated the response to a field and the vibrations at Γ by perturbation theory in HSE06, for the relaxed crystal."], "structure": {"cell": {"a": 5.447}, "sites": [["Cu", "4a", 0, 0, 0], ["Cl", "4c", 0.25, 0.25, 0.25]], "relaxed_in": "HSE06", "starting_structure": "a measured one from the Crystallography Open Database"}, "values": {"electronic_permittivity": 3.67, "static_permittivity": 6.6, "refractive_index": 1.915, "birefringence": 0, "lowest_optical_vibration_at_Γ_in_cm⁻¹": 146, "highest_vibration_at_Γ_without_the_longitudinal_shift_in_cm⁻¹": 146, "highest_vibration_at_Γ_with_the_longitudinal_shift_in_cm⁻¹": 196}, "notes_on_the_results": {"notes": ["Electronic permittivity ε∞, with the ions held: 3.67. Well below the gap and above the vibrations, the mean gives a refractive index of 1.915.", "Born charges in e, as means over directions: Cu +1.08, Cl −1.08.", "Static permittivity, with the ions free and the cell held: 6.57. The ions' part comes from the vibration at 146 cm⁻¹, whose kinetic energy is 64% Cl and 36% Cu.", "Optical vibrations at Γ, without the longitudinal shift, in cm⁻¹: 146* (×3). Those marked * are infrared-active. With the field that a long polar wave brings, the highest frequency in any direction is 196 cm⁻¹."]}, "run_times": {"this_calculation": ["Our DFT code, HSE06 DFPT Γ-point phonons with their ground state (2 atoms, 8×8×8 k-mesh): 97 s on 16 vCPUs (Intel Xeon).", "Our DFT code, HSE06 single point (2 atoms, 6×6×6 k-mesh): 13 s on 16 vCPUs (Intel Xeon).", "Our DFT code, HSE06 DFPT permittivity and Born charges with their ground state (2 atoms, 6×6×6 k-mesh, 6×6×6 k-mesh for the field's response in a reduced basis, 3×3×3 k-mesh for the exact exchange in that response): 27 s on 16 vCPUs (Intel Xeon).", "Together these used 37 vCPU-minutes."]}}